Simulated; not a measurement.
{"formula": "K3La2PrS6", "space_group": "C2/m", "property": "orbital make-up of the electronic states", "method": {"name": "r²SCAN+rVV10, with Löwdin's projections of the states", "program": "our DFT code", "known_error": "In our tests on 61 crystals, our DFT code and VASP agreed within 0.05 eV on a centre and 1 point on a share nine times in ten, but another choice of orbitals often changes a share by 10 to 60% of itself, and typically moves a centre by 0.1 eV, or by 0.3 for an early metal's d and 0.7 for a metal's p."}, "notes": ["Our DFT code projects the states on free atoms' orbitals, made orthogonal by Löwdin's method, and our own script averages over energy, so counts and shares are approximate.", "A shell's centre is the mean energy of the middle 80% of its filled states, over all its element's atoms, and its marks are the means around their 10% and 90% points. Its count includes its share of the bonds, so a formally empty shell has one too.", "Energies are from the valence-band top, and states are counted down to −12 eV, or −17 for K 3p, La 5d, Pr 5d and S 3p. A shell may have gaps between its marks, so its centre is a mean and needn't be a level. Weight in a distant band can pull a mark far out, and the centre too.", "The shares of the highest filled and the lowest empty state are means over any states that are degenerate with them. Those within 0.3 eV can differ, since a flatter band nearby can outweigh that state.", "The rest of the states lies in shells that aren't named, such as most elements' outer s, or in no orbital, as between the atoms. Most metals' empty p shells aren't projected on, so their neighbours' counts and shares take in part of that weight.", "The d shells of La and Pr are wide enough to take in part of the neighbours' states, so their weight in the filled states can be too high.", "The f shell of La is empty in the free atom, so its count is mixed in from other states, and its weight in the filled states depends much on the projection.", "The remaining notes are on the crystal's structure and ground state.", "Pr is calculated as trivalent, with its 4f electrons held in the core, so their moment and levels are left out. Its PAW file is pslibrary's, regenerated with an added f projector that was set by agreement with VASP.", "The gap in r²SCAN+rVV10 is usually too narrow, but the 4f levels that are left out, above all Pr's and Tb's, can really lie inside a wide gap, and make the real one narrower still."], "values": {"filled_shells": {"K 3p": {"electrons_per_atom": 6.0, "centre_eV": -12.41, "lower_mark_eV": -12.5, "upper_mark_eV": -12.2}, "La 5d": {"electrons_per_atom": 1.7, "centre_eV": null, "lower_mark_eV": null, "upper_mark_eV": -0.8}, "La 4f": {"electrons_per_atom": 0.2, "centre_eV": -0.58, "lower_mark_eV": -3.5, "upper_mark_eV": -0.2}, "Pr 5d": {"electrons_per_atom": 1.8, "centre_eV": null, "lower_mark_eV": null, "upper_mark_eV": -0.8}, "S 3p": {"electrons_per_atom": 4.9, "centre_eV": -1.02, "lower_mark_eV": -1.9, "upper_mark_eV": -0.3}}, "shares_within_0.3_eV_of_the_valence_band_top_percent": {"S 3p": 92, "La 4f": 3, "La 5d": 1, "Pr 5d": 1, "the rest": 3}, "shares_within_0.3_eV_of_the_conduction_band_bottom_percent": {"La 5d": 41, "Pr 5d": 33, "S 3p": 9, "La 4f": 2, "the rest": 15}, "shares_of_the_highest_filled_state_percent": {"S 3p": 93, "La 4f": 5, "the rest": 2}, "shares_of_the_lowest_empty_state_percent": {"La 5d": 42, "Pr 5d": 35, "S 3p": 7, "the rest": 16}}, "structure": {"cell": {"a": 19.02, "b": 4.25, "c": 8.77, "beta": 105.8}, "sites": [["K", "2a", 0, 0, 0], ["K", "4i", 0.3334, 0, 0.667], ["La", "4i", 0.334, 0, 0.168], ["Pr", "2c", 0, 0, 0.5], ["S", "4i", 0.1574, 0, 0.6022], ["S", "4i", 0.1751, 0, 0.0621], ["S", "4i", 0.4925, 0, 0.2727]], "relaxed_in": "r²SCAN+rVV10", "starting_structure": "a calculated one from the Alexandria database"}, "ground_state": {"method": "r²SCAN+rVV10", "program": "our DFT code", "energy_above_hull_meV_per_atom": 0, "magnetic_order_without_4f_moments": "none"}, "notes_on_the_results": {"notes": ["Part of La 5d lies far down, among the s bands, which pull its lower mark down to −10.6 eV, and can pull its centre too, which comes out at −2.40 eV, so neither is given as a value.", "Part of Pr 5d lies far down, among the s bands, which pull its lower mark down to −10.2 eV, and can pull its centre too, which comes out at −2.26 eV, so neither is given as a value.", "The highest energy at which K 3p holds most of the states is −12.28 eV, and the next band begins 1.10 eV above that."]}, "run_times": {"this_property": ["Our DFT code, r²SCAN+rVV10 single point with density of states (12 atoms, 108 k-points, 1,372-point k-mesh for the density of states): 1.9 min on 16 vCPUs (Intel Xeon)."]}}